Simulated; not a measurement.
{"formula": "KNa2H3", "space_group": "P-3m1", "property": "spin–orbit splittings at the band edges", "method": {"name": "r²SCAN with spin–orbit coupling", "program": "dft", "known_error": "In our tests on 11 semiconductors with no atom heavier than tellurium, r²SCAN's split-off energies were typically 5% under the measured ones (in Carrier and Wei, arXiv:cond-mat/0403409), while its gaps are usually too narrow, and its spin splittings have had only one test against measurement (Sakano et al., arXiv:1205.3005)."}, "notes": ["The bands, and so the gap, were made self-consistent with spin–orbit coupling, with no atom moved.", "The crystal has an inversion, which with time reversal keeps every level twofold, so no band's spins are split.", "Coordinates of k are in the reciprocal axes of the conventional cell.", "The remaining notes are on the crystal's structure and ground state.", "The gap in r²SCAN is typically 20 to 30% too narrow, by our tests."], "values": {"r²SCAN_gap_without_the_coupling_eV": 3.98, "r²SCAN_gap_with_the_coupling_eV": 3.98, "valence_top_at": "near k = (0.17, 0.33, 0.25)", "conduction_bottom_at": "A", "valence_spin_splitting_meV": 0, "valence_spin_splitting_coefficient_α_eV_Å": 0, "conduction_spin_splitting_meV": 0, "conduction_spin_splitting_coefficient_α_eV_Å": 0}, "structure": {"cell": {"a": 3.578, "c": 8.91}, "sites": [["K", "1a", 0, 0, 0], ["Na", "2d", "1/3", "2/3", 0.3474], ["H", "1b", 0, 0, 0.5], ["H", "2d", "1/3", "2/3", 0.805]], "relaxed_in": "r²SCAN", "starting_structure": "a calculated one from the Open Quantum Materials Database"}, "ground_state": {"method": "r²SCAN", "program": "dft", "energy_above_hull_meV_per_atom": 31, "magnetic_order": "none"}, "notes_on_the_results": {"notes": ["Without the coupling, neither edge is a threefold level that lies clear of the other bands, so no split-off energy is given."]}, "run_times": {"this_property": ["r²SCAN+SOC single point with band energies (6 atoms, 144 k-points, with a search for the band edges over many further k-points): 8 s on 16 vCPUs (Intel Xeon)."]}}